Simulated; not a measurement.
{"formula": "BiGaO3", "space_group": "Pcca", "property": "point defect", "of": {"defect": "O vacancy", "site": ["O", "4c", 0, 0.3624, 0.25]}, "method": {"name": "HSE06 supercell at one k-point, with the atoms held where r²SCAN left them after a search in PBEsol, and corrected for its size", "program": "VASP 6.6.1, with our DFT code for the band gap and the permittivities, and pydefect 0.10.1 for the correction", "known_error": "Seven anion vacancies' levels were 0.5 eV from measured ones on average."}, "notes": ["In such a compound of Bi, HSE06's gap may be too wide as well as too narrow, and the levels' depths err with it.", "The remaining notes are on the crystal's structure and ground state.", "The measured crystal that matches it was made under high pressure, and may be only metastable at normal pressure.", "With spin–orbit coupling a gap in r²SCAN is usually too narrow, so it needn't be nearer the real one than the gap without."], "caution": "Some of these results are doubtful; see the notes after them.", "structure": {"cell": {"a": 5.433, "b": 5.14, "c": 9.969}, "sites": [["Bi", "4d", 0.25, 0, 0.1106], ["Ga", "4e", 0.25, 0.5, 0.3573], ["O", "4c", 0, 0.3624, 0.25], ["O", "8f", 0.0973, 0.2311, 0.9479]], "relaxed_in": "r²SCAN", "starting_structure": "a measured one from the Crystallography Open Database"}, "values": {"host_band_gap_eV": 3.11, "stable_charges": [2, 0], "further_charges_may_be_stable": true, "transition_levels": [{"charges": "+2/0", "above_valence_band_eV": 2.85, "below_conduction_band_eV": 0.26}]}, "ground_state": {"method": "r²SCAN", "program": "our DFT code", "energy_above_hull_meV_per_atom": 16, "magnetic_order": "none"}, "notes_on_the_results": {"notes": ["The perfect crystal gains by a distortion that a defect or a carrier set off in another calculation, so it is probably unstable at 0 K, and these numbers are for the undistorted form.", "Charges from +2 to 0 were calculated, in a supercell of 80 atoms whose images lie 10.9 Å apart. There, at one mean-value k-point, away from Γ, VASP relaxed eight defect structures with PBEsol, and then, with r²SCAN, the best at each charge that the defect held. A relaxation stops, often at its first step in the second functional, once it is predicted to gain under 4 meV more in the first or 8 meV in the second, and that gain is counted. One that runs out of steps may have up to 50 meV left. The size correction (after Kumagai and Oba) uses a static permittivity of 13 to 61 by axis. Of two sites it is on the one that is lowest at a charge of +2, by 0.77 eV in PBEsol. Its other charges were started only there, and on another site its levels may differ.", "VASP then ran HSE06 on two of the defect's structures and on the perfect cell, with the atoms held. Those are the states that were stable in r²SCAN or might become so, and the hybrid hasn't tested any other charge. The valence-band top is the perfect cell's highest level, moved by r²SCAN's step from its k-point to the true top, and the gap of 3.1 eV is HSE06's by our DFT code. These values leave out spin–orbit coupling, which narrows the ground state's gap by 0.19 eV.", "As the Fermi level rises through the gap, the defect's charge goes from +2 to 0. (+2/0) lies 2.85 eV above the valence-band top and 0.26 eV below the conduction-band bottom. It takes more than one electron at once (negative U), and there the charge +1 lies 0.22 eV higher by a hydrogen-like estimate. No negative state was found to be stable in the gap.", "Counting from the valence-band top, the study from r²SCAN's energies, in the same gap, has (+2/0) at 2.82 eV.", "At a charge of +2, its 2 nearest Ga (at first 1.87 Å away) move about 0.85 Å outwards. At a charge of 0, its 2 nearest Ga (at first 1.87 Å away) move about 0.3 Å inwards.", "No run was made at a negative charge, since the search stops where PBEsol shows no level of the defect's own for more electrons, so such a state isn't ruled out.", "The remaining notes are on the crystal's structure and ground state.", "Only estimates put some other structures of this formula higher, so one may still be lower. They rest partly on a stored DFT result in our DFT code's r²SCAN+rVV10, shifted by a fit to the scale of our DFT code's r²SCAN, and partly on a structure that a learned potential relaxed, and DFT didn't.", "Without spin–orbit coupling, a wide gap in r²SCAN of an oxide of Bi is typically within about 10% of the measured edge of absorption."]}, "run_times": {"this_property": ["Our DFT code, r²SCAN single point (20 atoms, 36 k-points): 12 s on 4 vCPUs (Intel Xeon Platinum 8259CL).", "Our DFT code, HSE06 single point with band energies (20 atoms, 54 k-points, bands at 2 k-points): 89 s on 16 vCPUs (AMD EPYC).", "Our DFT code, r²SCAN single point with band energies (20 atoms, 64 k-points, bands at 4 k-points): 13 s on 4 vCPUs (AMD EPYC).", "Our DFT code, r²SCAN DFPT Γ-point phonons, permittivity and Born charges with their ground state (20 atoms, 72 k-points, further k-points of its own for the field's response): 4.6 min on 4 vCPUs (Intel Xeon 6975P-C).", "Our DFT code, r²SCAN DFPT Γ-point phonons with their ground state (20 atoms, 216 k-points): 2.4 min on 16 vCPUs (Intel Xeon).", "pydefect, finite-size charge corrections, 7 runs: 2 to 3 s each on 4 vCPUs (AMD EPYC), summing to 17 s.", "Its runs, timed or not, include those on the perfect crystal, and the semilocal search for the defect's structures."]}}